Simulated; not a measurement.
{"formula": "NiTi2O5", "space_group": "C2/c", "property": "lattice thermal conductivity", "of": {"temperature_K": 600}, "method": {"name": "the phonons' Boltzmann equation with three-phonon, four-phonon and isotope scattering but none by spins, and wave-like tunnelling between branches, on forces from r²SCAN+U", "program": "The DFT code, phono3py 4.13 and FourPhonon 1.3, with our own scripts for the force constants", "known_error": "In our test of r²SCAN near 300 K on 7 crystals with such strongly damped phonons, it was typically a factor of 1.4 from the measured value, and mostly too low. None of those was a metal or a magnet, or held hydrogen."}, "notes": ["The crystal is taken as perfectly ordered, and any mixing of its elements on one kind of site, as in a solid solution, would usually lower the conductivity, and greatly if their masses differ widely.", "The conductivity is a mean over directions, for the perfect lattice as it is at 0 K, whether or not that survives to this temperature.", "The force constants were fitted to the forces in 46 randomly displaced supercells, with Born charges found by perturbation theory with PBEsol+U, on the crystal as relaxed in that, with a U of 6.2 eV on Ni.", "The forces are those of the antiferromagnetic state that was calculated, at 0 K. Heat that the spins carry is left out, and so is their scattering of phonons. That scattering would lower the lattice's part, above all where the spins are disordered. In our test at 300 K, MnF₂, MnO and MnTe, and NiO and Fe₂O₃ with a U, came out at 0.7 to 1.4 times their measured conductivities, but Cr₂O₃ at 3.4 times.", "The strongest bonds set the cubic forces' share, which says little of a loosely held atom.", "The carriers' medians are weighted by the heat that each mode carries, and that of the free path needn't be the product of the other two. These medians follow whichever modes still carry the heat, so more scattering can raise them.", "Branches are counted from the lowest at each wavevector.", "The phonons' mesh has 450 wavevectors, and a listed mode's share of the heat is that of all its equivalent wavevectors together. The modes nearest Γ also stand for the longer waves that the mesh misses, so their shares, and those of the lowest frequencies, depend on the mesh.", "Tunnelling between branches is in the conductivity, and is left out of the shares of the heat and of the medians.", "The grains' walls are taken to scatter every phonon. The values by axis within one grain have the bulk crystal's tunnelling.", "An element's sites are numbered in the order in which the structure lists them.", "The heat capacity and the diffusivity too are the vibrations' alone.", "Wavevectors q are in the reciprocal axes of the conventional cell.", "The remaining notes are on the crystal's structure and ground state.", "In our tests on oxides of divalent Mn or Ni, the gap in r²SCAN with a U was mostly too narrow, by up to 1.8 eV.", "r²SCAN+U can choose the wrong magnetic order, or give one to a crystal that really has none."], "caution": "Some of these results are doubtful; see the notes after them.", "structure": {"cell": {"a": 10.058, "b": 5.075, "c": 7.018, "beta": 110.77}, "sites": [["Ni", "4a", 0, 0, 0], ["Ti", "8f", 0.1339, 0.4853, 0.2213], ["O", "4e", 0, 0.2134, 0.25], ["O", "8f", 0.0857, 0.3525, 0.945], ["O", "8f", 0.1933, 0.1705, 0.6623]], "relaxed_in": "r²SCAN+U (U = 2.4 eV on Ni and 1.4 eV on Ti)", "starting_structure": "a calculated one from the Open Quantum Materials Database"}, "values": {"conductivity_W_per_m_K": 4.5, "conductivity_by_axis_W_per_m_K": {"a": 4.4, "b": 4.3, "c": 5.0}, "principal_conductivities_W_per_m_K": [4.3, 4.3, 5.0], "isotopically_pure_conductivity_W_per_m_K": 4.5, "conductivity_in_100_nm_grains_W_per_m_K": 3.7, "conductivity_by_axis_within_one_100_nm_grain_W_per_m_K": {"a": 3.5, "b": 3.5, "c": 4.3}, "frequency_below_which_heat_is_carried_in_100_nm_grains_cm-1": {"50%": 101, "90%": 311}, "percent_of_heat_by_the_lowest_three_branches_in_100_nm_grains": 69, "lattice_thermal_diffusivity_mm2_per_s": 1.2, "isochoric_heat_capacity_MJ_per_m3_K": 3.64, "heat_carriers": {"median_free_path_nm": 15, "median_speed_km_per_s": 3.9, "median_lifetime_ps": 3.2, "percent_of_heat_capacity_that_carries_half_the_heat": 0.6}, "frequency_below_which_heat_is_carried_cm-1": {"50%": 84, "90%": 261}, "percent_of_heat_by_frequency_cm-1": {"0 to 50": 19, "50 to 100": 40, "100 to 150": 19, "150 to 200": 6, "200 to 250": 4, "250 to 300": 3, "300 to 350": 2, "350 to 400": 1, "400 to 450": 1, "over 450": 4}, "percent_of_heat_by_branch": {"1": 26, "2": 28, "3": 21, "4": 2, "5": 2, "6": 1, "7 to 48": 19}, "modes_that_carry_the_most_heat": [{"branch": 1, "at": "q = (1/5, 0, 0)", "equivalent_wavevectors": 2, "frequency_cm-1": 28, "speed_km_per_s": 3.9, "lifetime_ps": 59, "percent_of_heat": 4.2}, {"branch": 3, "at": "q = (0, 1/9, 0)", "equivalent_wavevectors": 2, "frequency_cm-1": 59, "speed_km_per_s": 7.9, "lifetime_ps": 11, "percent_of_heat": 3.6}, {"branch": 2, "at": "q = (0, 1/9, 0)", "equivalent_wavevectors": 2, "frequency_cm-1": 32, "speed_km_per_s": 4.3, "lifetime_ps": 28, "percent_of_heat": 2.6}, {"branch": 1, "at": "q = (1/5, 1/9, −1/5)", "equivalent_wavevectors": 4, "frequency_cm-1": 51, "speed_km_per_s": 4.0, "lifetime_ps": 16, "percent_of_heat": 2.6}, {"branch": 3, "at": "q = (1/5, 1/9, 0)", "equivalent_wavevectors": 4, "frequency_cm-1": 83, "speed_km_per_s": 7.8, "lifetime_ps": 4.5, "percent_of_heat": 2.5}, {"branch": 2, "at": "q = (1/5, 0, −1/5)", "equivalent_wavevectors": 2, "frequency_cm-1": 44, "speed_km_per_s": 4.5, "lifetime_ps": 18, "percent_of_heat": 2.5}, {"branch": 2, "at": "q = (1/5, 0, 0)", "equivalent_wavevectors": 2, "frequency_cm-1": 31, "speed_km_per_s": 4.3, "lifetime_ps": 24, "percent_of_heat": 2.1}, {"branch": 3, "at": "q = (1/5, 0, 0)", "equivalent_wavevectors": 2, "frequency_cm-1": 59, "speed_km_per_s": 8.1, "lifetime_ps": 6.5, "percent_of_heat": 2.0}], "heat_capacity_weighted_anharmonic_linewidth_percent_of_frequency": 5.3, "cubic_forces_at_classical_thermal_displacements_percent_of_harmonic": 21, "four_phonon_percent_of_heat_carrying_phonons_scattering": 9, "tunnelling_percent_of_conductivity": 22}, "ground_state": {"method": "r²SCAN+U", "program": "dft", "energy_above_hull_meV_per_atom": 18, "magnetic_order": "antiferromagnetic"}, "notes_on_the_results": {"notes": ["The direction of the lowest principal value lies along b.", "The conductivity would be 8% higher without four-phonon scattering, and unchanged in the relaxation-time approximation.", "Our own correction for the longest sound waves, which phono3py's mesh samples poorly, gives 12% of the conductivity.", "Tunnelling isn't calculated again for the mean values without four-phonon scattering, with one isotope of each element and in grains, but is held at 1.0 W/(m K).", "By the fitted force constants, the lowest optical mode at Γ is 147 cm⁻¹, moving the atoms mostly along a, with 89% of its kinetic energy on Ti and 11% on O; and the lowest mode of the waves that double the cell, at the zone-boundary point q = (1, 0, 0), is 92 cm⁻¹, moving the atoms mostly along c, with 56% of its kinetic energy on Ti, 27% on Ni and 17% on O (10% on O2).", "At 600 K its phonons are strongly damped. Heat then also shifts their frequencies, which is left out, and can change the value by a third or more.", "A separate calculation of its harmonic spectrum, by frozen waves, found no imaginary mode at its own wavevectors."]}, "run_times": {"this_property": ["Drawing of randomly displaced supercells: 4 s on 4 vCPUs (AMD EPYC).", "r²SCAN+U single point, 50 runs (spin-polarised): from 29 s (96 atoms, 4 k-points) to 2.4 min (160 atoms, 6 k-points) on 16 vCPUs (AMD EPYC), summing to 55 min.", "PBEsol+U single point (32 atoms, 36 k-points, spin-polarised): 20 s on 4 vCPUs (AMD EPYC).", "PBEsol+U single point (32 atoms, 120 k-points, spin-polarised): 24 s on 16 vCPUs (AMD EPYC).", "PBEsol+U relaxation (32 atoms, 36 k-points, spin-polarised, 6 steps): 25 s on 16 vCPUs (AMD EPYC).", "PBEsol+U single point with band energies, 3 runs (32 atoms, 120 k-points, spin-polarised): from 30 s (bands at 38 k-points) to 48 s (bands at 49 k-points) on 16 vCPUs (AMD EPYC), summing to 2.0 min.", "PBEsol+U DFPT permittivity and Born charges with their ground state (32 atoms, 50 k-points, 72-point k-mesh for the field's response in a reduced basis, spin-polarised): 9.9 min on 16 vCPUs (AMD EPYC).", "phono3py and FourPhonon, phonon Boltzmann transport with three-phonon scattering and randomly sampled four-phonon processes, after a fit of force constants to given forces (16 atoms, 450 three-phonon q-points): 5.7 min on 16 vCPUs (AMD EPYC).", "Together these used 20 vCPU-hours."]}}